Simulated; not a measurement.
{"formula": "Cs3Ti2Br9", "space_group": "Cmc2_1", "property": "infrared spectrum", "method": {"name": "r²SCAN+U+rVV10 (U = 1.4 eV on Ti), from the harmonic vibrations at Γ and the Born charges, with those charges from Berry phases, and with the electronic permittivity in HSE06", "program": "dft", "known_error": "In our tests of r²SCAN on 200 measured infrared and Raman lines of 41 crystals, half of the frequencies were within 1.6% and nine in ten within 7%, soft ones worst, but no intensity was compared with a measurement; none of those tests was on a magnet."}, "notes": ["By symmetry, the optical modes are 17A2, seen in Raman spectra alone; and 24A1 + 16B1 + 24B2, seen in both Raman and infrared spectra.", "Only a few kinds of bond are examined in naming a mode's motion, so it may also stretch others.", "The lines are at their harmonic, transverse frequencies. Stability away from Γ wasn't calculated. Intensities are areas, averaged over directions and for a mole of the formula as it's written. A relative one has the largest as 100, and is null where symmetry forbids the line. Brackets give the direction of the field that is absorbed. Only the main shares of the kinetic energy are given.", "The remaining notes are on the crystal's structure and ground state.", "In our tests on five chlorides and bromides, the gap in r²SCAN with a U was up to 1.5 eV too narrow.", "r²SCAN+U+rVV10 can choose the wrong magnetic order, or give one to a crystal that really has none.", "A U can give moments to a compound with one d electron that really has none, as it does the metal SrVO₃, and VO₂, whose ions really pair.", "With a U, an order of the d orbitals can distort a crystal far more than it really does."], "caution": "Some of these results are doubtful; see the notes after them.", "values": {"infrared_active_lines": 64, "strongest_line_cm-1": 219, "its_intensity_km_per_mol": 411, "total_intensity_km_per_mol": 1935, "highest_polar_longitudinal_frequency_cm-1": 300, "lines": [{"frequency_cm-1": 6, "symmetry": "A2", "relative_intensity": null, "raman_active": true, "kinetic_energy": "Br 58%, Cs 30%"}, {"frequency_cm-1": 19, "symmetry": "A2", "relative_intensity": null, "raman_active": true, "kinetic_energy": "Br 57%, Cs 38%"}, {"frequency_cm-1": 21, "symmetry": "A1 (∥ c)", "relative_intensity": 0, "raman_active": true, "kinetic_energy": "Br 61%, Cs 29%", "motion": "shifts Ti₂Br₉ groups"}, {"frequency_cm-1": 22, "symmetry": "A1 (∥ c)", "relative_intensity": 0, "raman_active": true, "kinetic_energy": "Br 57%, Cs 39%", "motion": "turns Ti₂Br₉ groups"}, {"frequency_cm-1": 31, "symmetry": "B1 (∥ a)", "relative_intensity": 0, "raman_active": true, "kinetic_energy": "Br 68%, Cs 27%", "motion": "turns Ti₂Br₉ groups"}, {"frequency_cm-1": 34, "symmetry": "B1 (∥ a)", "relative_intensity": 1, "raman_active": true, "kinetic_energy": "Cs 58%, Br 37%"}, {"frequency_cm-1": 35, "symmetry": "B2 (∥ b)", "relative_intensity": 0, "raman_active": true, "kinetic_energy": "Br 69%, Cs 26%", "motion": "turns Ti₂Br₉ groups"}, {"frequency_cm-1": 35, "symmetry": "B2 (∥ b)", "relative_intensity": 0, "raman_active": true, "kinetic_energy": "Br 52%, Cs 42%"}, {"frequency_cm-1": 42, "symmetry": "A2", "relative_intensity": null, "raman_active": true, "kinetic_energy": "Br 98%", "motion": "turns Ti₂Br₉ groups"}, {"frequency_cm-1": 46, "symmetry": "B2 (∥ b)", "relative_intensity": 0, "raman_active": true, "kinetic_energy": "Cs 75%, Br 24%"}, {"frequency_cm-1": 47, "symmetry": "A2", "relative_intensity": null, "raman_active": true, "kinetic_energy": "Cs 80%, Br 19%"}, {"frequency_cm-1": 47, "symmetry": "A1 (∥ c)", "relative_intensity": 0, "raman_active": true, "kinetic_energy": "Cs 93%"}, {"frequency_cm-1": 47, "symmetry": "B1 (∥ a)", "relative_intensity": 0, "raman_active": true, "kinetic_energy": "Br 99%", "motion": "turns Ti₂Br₉ groups"}, {"frequency_cm-1": 49, "symmetry": "A1 (∥ c)", "relative_intensity": 0, "raman_active": true, "kinetic_energy": "Cs 92%"}, {"frequency_cm-1": 49, "symmetry": "B2 (∥ b)", "relative_intensity": 0, "raman_active": true, "kinetic_energy": "Cs 83%, Br 16%"}, {"frequency_cm-1": 50, "symmetry": "B1 (∥ a)", "relative_intensity": 0, "raman_active": true, "kinetic_energy": "Cs 56%, Br 43%"}, {"frequency_cm-1": 51, "symmetry": "B2 (∥ b)", "relative_intensity": 0, "raman_active": true, "kinetic_energy": "Cs 87%"}, {"frequency_cm-1": 51, "symmetry": "B2 (∥ b)", "relative_intensity": 0, "raman_active": true, "kinetic_energy": "Cs 74%, Br 25%"}, {"frequency_cm-1": 52, "symmetry": "A1 (∥ c)", "relative_intensity": 1, "raman_active": true, "kinetic_energy": "Cs 97%"}, {"frequency_cm-1": 54, "symmetry": "B1 (∥ a)", "relative_intensity": 0, "raman_active": true, "kinetic_energy": "Br 92%", "motion": "bends Ti₂Br₉ groups"}, {"frequency_cm-1": 55, "symmetry": "A2", "relative_intensity": null, "raman_active": true, "kinetic_energy": "Br 82%, Cs 18%", "motion": "bends Ti₂Br₉ groups"}, {"frequency_cm-1": 55, "symmetry": "A1 (∥ c)", "relative_intensity": 9, "raman_active": true, "kinetic_energy": "Cs 55%, Br 41%"}, {"frequency_cm-1": 56, "symmetry": "A2", "relative_intensity": null, "raman_active": true, "kinetic_energy": "Br 58%, Cs 40%"}, {"frequency_cm-1": 57, "symmetry": "A1 (∥ c)", "relative_intensity": 2, "raman_active": true, "kinetic_energy": "Br 68%, Cs 31%"}, {"frequency_cm-1": 58, "symmetry": "B2 (∥ b)", "relative_intensity": 0, "raman_active": true, "kinetic_energy": "Cs 55%, Br 35%"}, {"frequency_cm-1": 59, "symmetry": "B1 (∥ a)", "relative_intensity": 0, "raman_active": true, "kinetic_energy": "Br 73%, Cs 24%", "motion": "bends Ti₂Br₉ groups"}, {"frequency_cm-1": 60, "symmetry": "A1 (∥ c)", "relative_intensity": 0, "raman_active": true, "kinetic_energy": "Cs 60%, Br 37%"}, {"frequency_cm-1": 60, "symmetry": "A2", "relative_intensity": null, "raman_active": true, "kinetic_energy": "Br 94%", "motion": "bends Ti₂Br₉ groups"}, {"frequency_cm-1": 60, "symmetry": "B2 (∥ b)", "relative_intensity": 10, "raman_active": true, "kinetic_energy": "Cs 65%, Br 31%"}, {"frequency_cm-1": 61, "symmetry": "B1 (∥ a)", "relative_intensity": 10, "raman_active": true, "kinetic_energy": "Cs 50%, Br 47%"}, {"frequency_cm-1": 62, "symmetry": "A1 (∥ c)", "relative_intensity": 0, "raman_active": true, "kinetic_energy": "Cs 52%, Br 44%"}, {"frequency_cm-1": 62, "symmetry": "A2", "relative_intensity": null, "raman_active": true, "kinetic_energy": "Cs 56%, Br 41%"}, {"frequency_cm-1": 66, "symmetry": "B2 (∥ b)", "relative_intensity": 4, "raman_active": true, "kinetic_energy": "Br 79%, Cs 21%", "motion": "bends Ti₂Br₉ groups"}, {"frequency_cm-1": 70, "symmetry": "A2", "relative_intensity": null, "raman_active": true, "kinetic_energy": "Br 78%, Cs 17%", "motion": "bends Ti₂Br₉ groups"}, {"frequency_cm-1": 73, "symmetry": "B1 (∥ a)", "relative_intensity": 6, "raman_active": true, "kinetic_energy": "Br 72%, Cs 21%", "motion": "bends Ti₂Br₉ groups"}, {"frequency_cm-1": 75, "symmetry": "A2", "relative_intensity": null, "raman_active": true, "kinetic_energy": "Br 98%", "motion": "bends Ti₂Br₉ groups"}, {"frequency_cm-1": 76, "symmetry": "B1 (∥ a)", "relative_intensity": 0, "raman_active": true, "kinetic_energy": "Br 97%", "motion": "bends Ti₂Br₉ groups"}, {"frequency_cm-1": 82, "symmetry": "A1 (∥ c)", "relative_intensity": 0, "raman_active": true, "kinetic_energy": "Br 95%", "motion": "bends Ti₂Br₉ groups"}, {"frequency_cm-1": 84, "symmetry": "B1 (∥ a)", "relative_intensity": 9, "raman_active": true, "kinetic_energy": "Br 82%", "motion": "bends Ti₂Br₉ groups"}, {"frequency_cm-1": 84, "symmetry": "B2 (∥ b)", "relative_intensity": 0, "raman_active": true, "kinetic_energy": "Br 75%, Cs 17%", "motion": "bends Ti₂Br₉ groups"}, {"frequency_cm-1": 86, "symmetry": "A2", "relative_intensity": null, "raman_active": true, "kinetic_energy": "Br 91%", "motion": "bends Ti₂Br₉ groups"}, {"frequency_cm-1": 86, "symmetry": "A1 (∥ c)", "relative_intensity": 0, "raman_active": true, "kinetic_energy": "Br 90%", "motion": "bends Ti₂Br₉ groups"}, {"frequency_cm-1": 87, "symmetry": "B2 (∥ b)", "relative_intensity": 0, "raman_active": true, "kinetic_energy": "Br 88%", "motion": "bends Ti₂Br₉ groups"}, {"frequency_cm-1": 92, "symmetry": "B2 (∥ b)", "relative_intensity": 0, "raman_active": true, "kinetic_energy": "Br 93%", "motion": "bends Ti₂Br₉ groups"}, {"frequency_cm-1": 94, "symmetry": "A1 (∥ c)", "relative_intensity": 0, "raman_active": true, "kinetic_energy": "Br 93%", "motion": "bends Ti₂Br₉ groups"}, {"frequency_cm-1": 96, "symmetry": "B1 (∥ a)", "relative_intensity": 0, "raman_active": true, "kinetic_energy": "Br 88%"}, {"frequency_cm-1": 97, "symmetry": "A2", "relative_intensity": null, "raman_active": true, "kinetic_energy": "Br 86%", "motion": "stretches Ti–Br antisymmetrically"}, {"frequency_cm-1": 103, "symmetry": "B2 (∥ b)", "relative_intensity": 0, "raman_active": true, "kinetic_energy": "Br 83%, Ti 16%"}, {"frequency_cm-1": 106, "symmetry": "A1 (∥ c)", "relative_intensity": 0, "raman_active": true, "kinetic_energy": "Br 81%, Ti 18%"}, {"frequency_cm-1": 109, "symmetry": "B1 (∥ a)", "relative_intensity": 5, "raman_active": true, "kinetic_energy": "Br 92%", "motion": "bends Ti₂Br₉ groups"}, {"frequency_cm-1": 109, "symmetry": "A1 (∥ c)", "relative_intensity": 3, "raman_active": true, "kinetic_energy": "Br 93%", "motion": "bends Ti₂Br₉ groups"}, {"frequency_cm-1": 109, "symmetry": "A2", "relative_intensity": null, "raman_active": true, "kinetic_energy": "Br 91%", "motion": "bends Ti₂Br₉ groups"}, {"frequency_cm-1": 110, "symmetry": "B2 (∥ b)", "relative_intensity": 0, "raman_active": true, "kinetic_energy": "Br 94%", "motion": "bends Ti₂Br₉ groups"}, {"frequency_cm-1": 114, "symmetry": "B1 (∥ a)", "relative_intensity": 0, "raman_active": true, "kinetic_energy": "Br 97%", "motion": "bends Ti₂Br₉ groups"}, {"frequency_cm-1": 114, "symmetry": "A2", "relative_intensity": null, "raman_active": true, "kinetic_energy": "Br 95%", "motion": "bends Ti₂Br₉ groups"}, {"frequency_cm-1": 115, "symmetry": "A1 (∥ c)", "relative_intensity": 0, "raman_active": true, "kinetic_energy": "Br 94%", "motion": "bends Ti₂Br₉ groups"}, {"frequency_cm-1": 116, "symmetry": "B2 (∥ b)", "relative_intensity": 0, "raman_active": true, "kinetic_energy": "Br 96%", "motion": "bends Ti₂Br₉ groups"}, {"frequency_cm-1": 117, "symmetry": "B2 (∥ b)", "relative_intensity": 0, "raman_active": true, "kinetic_energy": "Br 98%", "motion": "bends Ti₂Br₉ groups"}, {"frequency_cm-1": 117, "symmetry": "A1 (∥ c)", "relative_intensity": 0, "raman_active": true, "kinetic_energy": "Br 98%", "motion": "bends Ti₂Br₉ groups"}, {"frequency_cm-1": 123, "symmetry": "B2 (∥ b)", "relative_intensity": 0, "raman_active": true, "kinetic_energy": "Br 89%", "motion": "bends Ti₂Br₉ groups"}, {"frequency_cm-1": 124, "symmetry": "A1 (∥ c)", "relative_intensity": 0, "raman_active": true, "kinetic_energy": "Br 88%", "motion": "bends Ti₂Br₉ groups"}, {"frequency_cm-1": 129, "symmetry": "A2", "relative_intensity": null, "raman_active": true, "kinetic_energy": "Br 98%", "motion": "stretches Ti–Br"}, {"frequency_cm-1": 132, "symmetry": "B1 (∥ a)", "relative_intensity": 0, "raman_active": true, "kinetic_energy": "Br 96%", "motion": "stretches Ti–Br"}, {"frequency_cm-1": 135, "symmetry": "A1 (∥ c)", "relative_intensity": 0, "raman_active": true, "kinetic_energy": "Br 97%", "motion": "stretches Ti–Br"}, {"frequency_cm-1": 136, "symmetry": "B2 (∥ b)", "relative_intensity": 1, "raman_active": true, "kinetic_energy": "Br 97%", "motion": "stretches Ti–Br"}, {"frequency_cm-1": 163, "symmetry": "A1 (∥ c)", "relative_intensity": 11, "raman_active": true, "kinetic_energy": "Br 89%", "motion": "stretches Ti–Br"}, {"frequency_cm-1": 167, "symmetry": "B2 (∥ b)", "relative_intensity": 0, "raman_active": true, "kinetic_energy": "Br 93%", "motion": "stretches Ti–Br"}, {"frequency_cm-1": 170, "symmetry": "B2 (∥ b)", "relative_intensity": 0, "raman_active": true, "kinetic_energy": "Br 97%", "motion": "stretches Ti–Br symmetrically"}, {"frequency_cm-1": 171, "symmetry": "A1 (∥ c)", "relative_intensity": 0, "raman_active": true, "kinetic_energy": "Br 96%", "motion": "stretches Ti–Br symmetrically"}, {"frequency_cm-1": 218, "symmetry": "A2", "relative_intensity": null, "raman_active": true, "kinetic_energy": "Ti 72%, Br 28%", "motion": "stretches Ti–Br"}, {"frequency_cm-1": 219, "symmetry": "B1 (∥ a)", "relative_intensity": 100, "raman_active": true, "kinetic_energy": "Ti 72%, Br 28%", "motion": "stretches Ti–Br antisymmetrically"}, {"frequency_cm-1": 247, "symmetry": "B2 (∥ b)", "relative_intensity": 0, "raman_active": true, "kinetic_energy": "Ti 73%, Br 27%", "motion": "stretches Ti–Br antisymmetrically"}, {"frequency_cm-1": 247, "symmetry": "A1 (∥ c)", "relative_intensity": 75, "raman_active": true, "kinetic_energy": "Ti 73%, Br 27%", "motion": "stretches Ti–Br"}, {"frequency_cm-1": 248, "symmetry": "B1 (∥ a)", "relative_intensity": 82, "raman_active": true, "kinetic_energy": "Ti 72%, Br 28%", "motion": "stretches Ti–Br antisymmetrically"}, {"frequency_cm-1": 250, "symmetry": "A2", "relative_intensity": null, "raman_active": true, "kinetic_energy": "Ti 72%, Br 28%", "motion": "stretches Ti–Br antisymmetrically"}, {"frequency_cm-1": 255, "symmetry": "A1 (∥ c)", "relative_intensity": 45, "raman_active": true, "kinetic_energy": "Ti 70%, Br 30%", "motion": "stretches Ti–Br"}, {"frequency_cm-1": 269, "symmetry": "A1 (∥ c)", "relative_intensity": 0, "raman_active": true, "kinetic_energy": "Ti 80%, Br 20%", "motion": "stretches Ti–Br"}, {"frequency_cm-1": 274, "symmetry": "B2 (∥ b)", "relative_intensity": 75, "raman_active": true, "kinetic_energy": "Ti 79%, Br 21%", "motion": "stretches Ti–Br"}, {"frequency_cm-1": 281, "symmetry": "B2 (∥ b)", "relative_intensity": 1, "raman_active": true, "kinetic_energy": "Ti 73%, Br 27%", "motion": "stretches Ti–Br"}, {"frequency_cm-1": 289, "symmetry": "A1 (∥ c)", "relative_intensity": 0, "raman_active": true, "kinetic_energy": "Ti 76%, Br 23%", "motion": "stretches Ti–Br symmetrically"}, {"frequency_cm-1": 290, "symmetry": "B2 (∥ b)", "relative_intensity": 11, "raman_active": true, "kinetic_energy": "Ti 77%, Br 23%", "motion": "stretches Ti–Br symmetrically"}]}, "structure": {"cell": {"a": 7.521, "b": 13.164, "c": 18.818}, "sites": [["Cs", "4a", 0, 0.0057, 0], ["Cs", "4a", 0, 0.3275, 0.3277], ["Cs", "4a", 0, 0.3349, 0.6737], ["Ti", "4a", 0, 0.3378, 0.0942], ["Ti", "4a", 0, 0.3404, 0.9084], ["Br", "4a", 0, 0.1726, 0.1634], ["Br", "4a", 0, 0.1762, 0.8384], ["Br", "4a", 0, 0.4966, 0.0029], ["Br", "8b", 0.2359, 0.2592, 0.0003], ["Br", "8b", 0.2435, 0.4216, 0.8378], ["Br", "8b", 0.2497, 0.4141, 0.1628]], "relaxed_in": "r²SCAN+U+rVV10 (U = 1.4 eV on Ti)", "starting_structure": "a calculated one from the Materials Cloud three-dimensional crystals database, as copied in the data set Massive Atomic Diversity"}, "ground_state": {"method": "r²SCAN+U+rVV10", "program": "dft", "energy_above_hull_meV_per_atom": 0, "magnetic_order": "ferromagnetic", "kind_of_order_is_decided_in_this_method": false}, "notes_on_the_results": {"notes": ["The field's k-mesh was a little too coarse. So HSE06's response is corrected by half of the change that PBEsol+U shows from that mesh to a converged one, since HSE06's electronic permittivity changed by about that share in our tests. Uncorrected, the mean electronic permittivity is 3.42. In our tests HSE06's electronic permittivity was 5% below the measured one in MnO, and 7 to 25% below PBEsol+U's in four oxides.", "The second strongest line, at 248 cm⁻¹, is 82% as strong as the strongest, so a small error could make them change places.", "The Born charges, as means over directions and each element's atoms, are 1.33 for Cs, 3.19 for Ti and −1.15 for Br. A line's dipole needn't follow from the mean Born charges, since their principal values run from 2.48 to 4.07 for Ti and from −2.25 to −0.64 for Br.", "The lowest vibration at Γ, at 6 cm⁻¹, is too near zero to tell whether the crystal would distort.", "The remaining notes are on the crystal's structure and ground state.", "The crystal's relaxation began in space group P6_3/mmc with 28 atoms in the primitive cell, and didn't keep that symmetry.", "The magnetic order is undecided, since the lowest states are too close to rank with confidence.", "The gap depends on the order: in r²SCAN+U+rVV10 and on the same k-points, another state, with opposed spins and no net moment, has a gap that is 0.06 eV wider."]}, "run_times": {"this_property": ["r²SCAN+U+rVV10 finite-difference Γ-point phonons with their ground state (28 atoms, 16 k-points, spin-polarised): 3.4 h on 16 vCPUs (AMD EPYC).", "r²SCAN+U+rVV10 single point with Berry-phase polarisation, 51 runs (28 atoms, 32 k-points, spin-polarised): 37 s to 5.3 min each on 16 vCPUs, summing to 73 min.", "HSE06 single point (28 atoms, 9 k-points, spin-polarised): 13 min on 16 vCPUs (AMD EPYC).", "HSE06 DFPT permittivity and Born charges with their ground state (28 atoms, 9 k-points, spin-polarised): 2.2 h on 32 vCPUs (AMD EPYC).", "PBEsol+U single point, 2 runs (28 atoms, 12 k-points, spin-polarised): 52 to 69 s each on 4 vCPUs (AMD EPYC).", "PBEsol+U single point (28 atoms, 50 k-points, spin-polarised): 35 s on 16 vCPUs (AMD EPYC).", "PBEsol+U search for the lowest filling of the orbitals (28 atoms, 4 k-points, spin-polarised, light settings): 6.0 min on 4 vCPUs (AMD EPYC).", "PBEsol+U single point with band energies, 2 runs (28 atoms, 50 k-points, spin-polarised): 38 s (bands at 4 k-points) and 46 s (bands at 28 k-points) on 16 vCPUs (AMD EPYC).", "PBEsol+U DFPT permittivity and Born charges with their ground state (28 atoms, 9 k-points, spin-polarised): 5.6 min on 16 vCPUs (AMD EPYC).", "PBEsol+U DFPT permittivity and Born charges with their ground state (28 atoms, 16 k-points, 96-point k-mesh for the field's response in a reduced basis, spin-polarised): 9.6 min on 32 vCPUs (AMD EPYC).", "Together these used 156 vCPU-hours."]}}